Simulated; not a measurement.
{"formula": "Ag2BiPuSe4", "space_group": "P2/m", "property": "orbital make-up of the electronic states", "method": {"name": "r²SCAN, with Löwdin's projections of the states", "program": "our DFT code", "known_error": "In our tests on 61 crystals, our DFT code and VASP agreed within 0.05 eV on a centre and 1 point on a share nine times in ten, but another choice of orbitals often changes a share by 10 to 60% of itself, and typically moves a centre by 0.1 eV, or by 0.3 for an early metal's d and 0.7 for a metal's p."}, "notes": ["Our DFT code projects the states on free atoms' orbitals, made orthogonal by Löwdin's method, and our own script averages over energy, so counts and shares are approximate.", "A shell's centre is the mean energy of the middle 80% of its filled states, over all its element's atoms, and its marks are the means around their 10% and 90% points. Its count includes its share of the bonds, so a formally empty shell has one too.", "Energies are from the valence-band top, and states are counted down to −12 eV, or −17 for Bi 6s, Bi 6p, Pu 6d and Se 4p. A shell may have gaps between its marks, so its centre is a mean and needn't be a level. Weight in a distant band can pull a mark far out, and the centre too.", "In reality the 5f states of Pu are much changed by spin–orbit coupling and by correlation, which are left out, so their figures are only a rough guide.", "The shares of the highest filled and the lowest empty state are means over any states that are degenerate with them. Those within 0.3 eV can differ, since a flatter band nearby can outweigh that state.", "The rest of the states lies in shells that aren't named, such as most elements' outer s, or in no orbital, as between the atoms. Most metals' empty p shells aren't projected on, so their neighbours' counts and shares take in part of that weight.", "The d shell of Pu is wide enough to take in part of the neighbours' states, so its weight in the filled states can be too high.", "These states are calculated without spin–orbit coupling, which would split Bi 6p and Se 4p, and could mix or swap the make-up of the band edges.", "The remaining notes are on the crystal's structure and ground state.", "A partly filled 5f shell has several states in r²SCAN, and a calculation can end in one that is up to 0.1 eV per atom above the lowest, with another gap and another ranking of the magnetic orders.", "r²SCAN puts the filled 5f levels of plutonium too high and the empty ones too low, so the real gap may be much wider than r²SCAN's.", "The ground state's band edges weren't searched for again with spin–orbit coupling, so its gap with that may be too wide. The ground state's two gaps alone don't show whether spin–orbit coupling has inverted the bands.", "With spin–orbit coupling a gap in r²SCAN is usually too narrow, unless the bands are inverted, so it needn't be nearer the real one than the gap without.", "r²SCAN can choose the wrong magnetic order, or give one to a crystal that really has none."], "caution": "The crystal's structure or ground state is in some doubt; see the notes after the results.", "structure": {"cell": {"a": 6.918, "b": 4.243, "c": 7.311, "beta": 111.65}, "sites": [["Ag", "1a", 0, 0, 0], ["Ag", "1f", 0, 0.5, 0.5], ["Bi", "1e", 0.5, 0.5, 0], ["Pu", "1g", 0.5, 0, 0.5], ["Se", "2m", 0.2413, 0, 0.7428], ["Se", "2n", 0.2456, 0.5, 0.2468]], "relaxed_in": "r²SCAN", "starting_structure": "a calculated one from the Alexandria database"}, "values": {"filled_shells": {"Ag 4d": {"electrons_per_atom": 9.9, "centre_eV": -3.78, "lower_mark_eV": -4.7, "upper_mark_eV": -2.3}, "Bi 6s": {"electrons_per_atom": 2.0, "centre_eV": -10.82, "lower_mark_eV": -14.1, "upper_mark_eV": -4.0}, "Bi 6p": {"electrons_per_atom": 2.3, "centre_eV": null, "lower_mark_eV": null, "upper_mark_eV": -1.8}, "Pu 6d": {"electrons_per_atom": 2.0, "centre_eV": null, "lower_mark_eV": null, "upper_mark_eV": -1.5}, "Pu 5f": {"electrons_per_atom": 5.4, "centre_eV": -0.85, "lower_mark_eV": -2.0, "upper_mark_eV": -0.4}, "Se 4p": {"electrons_per_atom": 4.6, "centre_eV": -3.03, "lower_mark_eV": -5.0, "upper_mark_eV": -1.1}}, "shares_within_0.3_eV_of_the_valence_band_top_percent": {"Pu 5f": 48, "Se 4p": 39, "Ag 4d": 7, "Bi 6s": 2, "Pu 6d": 1, "Bi 6p": 1, "the rest": 2}, "shares_within_0.3_eV_of_the_conduction_band_bottom_percent": {"Pu 5f": 44, "Bi 6p": 29, "Se 4p": 8, "Ag 4d": 1, "Pu 6d": 1, "the rest": 18}, "shares_of_the_highest_filled_state_percent": {"Se 4p": 54, "Pu 5f": 31, "Ag 4d": 8, "Bi 6s": 5, "the rest": 2}, "shares_of_the_lowest_empty_state_percent": {"Bi 6p": 53, "Pu 5f": 9, "Se 4p": 5, "Ag 4d": 1, "the rest": 32}}, "ground_state": {"method": "r²SCAN", "program": "our DFT code", "energy_above_hull_meV_per_atom": 24, "magnetic_order": "antiferromagnetic"}, "notes_on_the_results": {"notes": ["Part of Bi 6p lies far down, among the s bands, which pull its lower mark down to −10.6 eV, and can pull its centre too, which comes out at −4.41 eV, so neither is given as a value.", "Part of Pu 6d lies far down, among the s bands, which pull its lower mark down to −13.3 eV, and can pull its centre too, which comes out at −5.18 eV, so neither is given as a value.", "The remaining notes are on the crystal's structure and ground state.", "The ground state's moments on plutonium are the spins alone, without the orbital moments that spin–orbit coupling brings. The real moments on plutonium, and their order, may be quite different, or they may vanish."]}, "run_times": {"this_property": ["Our DFT code, r²SCAN single point with density of states (16 atoms, 80 k-points, 576-point k-mesh for the density of states, spin-polarised): 3.2 min on 16 vCPUs (Intel Xeon)."]}}